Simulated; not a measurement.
{"material": "amorphous Ga₈₇Zn₇Sn₆ oxide", "family": "amorphous oxide semiconductors", "design": {"base": "Ga", "second": "Sn", "second_percent": 6, "third": "Zn", "third_percent": 7, "fourth": null, "fourth_percent": 0}, "nominal_atomic_percent": {"Ga": 34.87, "O": 59.92, "Sn": 2.4, "Zn": 2.81}, "method": "One cell of this glass, which learned potentials quenched from the melt and DFT then relaxed. One cell's values scatter about the glass's. Springs kept the hot anions from pairing. So fast a quench leaves more disorder than a real glass has, and the composition may really crystallise or unmix. VASP then calculated the cells in r²SCAN+rVV10 at one k-point, without spin. A cell counts as relaxed if no force is over 0.15 eV/Å. A learned potential proposes how the ions follow a strain or a field, and directions in which it slides are pinned. That can leave one cell's modulus a fifth too high. The moduli are Voigt's averages, an upper bound. Neighbours are counted within 1.32 times the cation's usual distance to its three nearest anions, and their means are over the cations. The mean bond length averages each kind of bond's median. The formation energy is from the elements' crystals and molecules, whose runs had their own cutoff and k-meshes, with no correction. The electrons' responses are plain r²SCAN's. The spectrum is of independent electrons on a finer mesh, with the empty bands raised by HSE06's shift. Tauc's line is fitted where α is 30,000 to 200,000 per cm, and no gap is given where it ends well below the cells' lowest transitions. The index is at 633 nm, from ε∞ in a finite field, with that spectrum's dispersion.", "check_against_measurements": {"summary": "Against measurements on dense films and bulk glasses of oxides and oxynitrides, this method's mean error, and its root-mean-square error in a change, were: density 1% low and 5% (45 cases); Young's modulus 18% low and 21% (29 cases); index 1% high and 3% (34 cases); dielectric constant κ 3% low and 37% (76 cases); Tauc gap 13% low and 23% (31 cases, and 1 with no value). Over amorphous materials of all sorts, they were 1% high and 2% for 50 bond lengths, and 1% high and 13% for 53 coordination numbers. No formation energy or thermal conductivity was compared.", "properties": {"density": {"bar": "met", "least_change_taken_as_resolved": "12%"}, "Young's modulus": {"bar": "missed, with an error in a change of 21% (23% among films), against a bar of 11% and 64% for predicting no change", "least_change_taken_as_resolved": "26%"}, "refractive index": {"bar": "missed, with an error in a change of 4.1% among films, against a bar of 3.5% and 19% for predicting no change", "least_change_taken_as_resolved": "7%"}, "dielectric constant κ": {"bar": "missed, with an error in a change of 37% (45% among films), against a bar of 15% and 90% for predicting no change", "least_change_taken_as_resolved": "57%"}, "mean bond length": {"bar": "missed, with an error in a change of 2.7% among films, against a bar of 2% and 22% for predicting no change", "least_change_taken_as_resolved": "4%"}, "mean coordination number": {"bar": "missed, with an error in a change of 13% (15% among films), against a bar of 10% and 69% for predicting no change", "least_change_taken_as_resolved": "17%"}}}, "atoms_in_the_cell": {"Ga": 34, "O": 58, "Sn": 2, "Zn": 3}, "density_g_per_cm3": 5.261, "youngs_modulus_gpa": 111.875, "mean_coordination": 4.513, "mean_bond_length_angstrom": 1.903, "formation_energy_ev_per_atom": -1.97, "static_dielectric_constant": 10.051, "refractive_index": 1.886, "bulk_modulus_gpa": 104.506, "shear_modulus_gpa": 42.326, "electronic_dielectric_constant": 3.451, "hse06_gap_between_levels_at_gamma_ev": 3.44, "failures": [], "structure_from_the_learned_potential": {"cubic_cell_side_angstrom": 10.579, "positions_angstrom": {"Ga": [[10.494, 1.553, 5.379], [10.077, 1.281, 10.422], [4.73, 3.183, 1.566], [5.42, 0.61, 7.496], [8.9, 9.259, 8.365], [4.698, 3.771, 9.067], [6.122, 9.454, 2.961], [3.686, 6.013, 6.708], [8.289, 1.832, 7.674], [8.302, 3.813, 4.993], [9.199, 7.601, 1.798], [8.891, 0.686, 2.669], [7.379, 6.945, 9.832], [0.734, 4.824, 4.852], [3.123, 10.526, 2.578], [2.424, 3.074, 3.508], [2.835, 0.73, 9.613], [7.839, 9.894, 0.357], [9.915, 7.593, 6.281], [2.307, 8.004, 9.354], [2.866, 0.766, 5.61], [4.318, 6.338, 0.59], [3.67, 5.602, 3.504], [4.779, 9.515, 10.523], [4.862, 3.307, 5.891], [9.643, 3.575, 2.216], [1.157, 5.476, 7.584], [7.777, 6.95, 4.328], [0.219, 9.06, 3.899], [1.387, 9.457, 7.037], [6.912, 6.435, 7.081], [7.504, 2.646, 0.056], [6.592, 1.878, 3.714], [1.741, 7.687, 1.871]], "O": [[0.929, 2.916, 4.668], [4.412, 9.652, 3.611], [4.636, 0.059, 9.067], [10.105, 1.748, 1.662], [2.238, 4.801, 6.284], [7.257, 0.111, 3.782], [6.134, 9.347, 1.152], [9.019, 8.295, 4.692], [0.771, 4.648, 9.118], [7.977, 6.532, 2.618], [6.502, 2.003, 7.989], [2.699, 1.215, 3.839], [8.145, 3.983, 1.155], [8.696, 0.089, 7.129], [3.391, 6.934, 2.107], [5.206, 7.199, 6.958], [4.196, 1.676, 6.466], [6.554, 2.956, 5.213], [9.632, 4.607, 3.878], [0.876, 8.46, 5.507], [5.744, 3.24, 10.523], [3.972, 3.814, 4.38], [8.36, 2.463, 3.465], [0.148, 7.432, 2.792], [1.903, 4.974, 3.41], [8.781, 9.4, 1.932], [9.446, 10.221, 9.93], [1.219, 1.668, 10.053], [5.959, 9.947, 6.258], [1.659, 9.398, 2.646], [2.37, 6.919, 7.843], [6.118, 6.542, 0.48], [7.636, 1.054, 0.997], [3.314, 2.549, 9.258], [0.409, 4.317, 1.083], [4.976, 4.925, 2.199], [10.523, 8.453, 7.871], [7.232, 5.612, 8.629], [8.877, 2.358, 9.384], [3.433, 10.576, 0.758], [9.194, 2.654, 6.237], [1.281, 7.319, 0.125], [5.273, 1.777, 2.54], [10.037, 0.22, 4.141], [3.577, 4.947, 10.152], [6.292, 8.05, 4.209], [3.993, 7.914, 10.115], [2.886, 2.959, 1.632], [3.191, 9.619, 6.225], [1.183, 0.704, 6.448], [8.147, 7.865, 7.028], [9.049, 6.963, 0.089], [7.478, 5.55, 5.485], [7.37, 8.806, 9.45], [4.782, 4.487, 7.338], [2.052, 9.762, 8.808], [10.405, 5.793, 6.29], [3.752, 6.774, 4.945]], "Sn": [[4.704, 8.543, 5.438], [1.911, 3.567, 10.48]], "Zn": [[7.817, 9.739, 5.595], [6.869, 5.277, 1.712], [10.511, 5.788, 10.462]]}}, "structure_relaxed_by_dft": {"cubic_cell_side_angstrom": 10.561, "positions_angstrom": {"Ga": [[10.473, 1.557, 5.38], [10.071, 1.276, 10.407], [4.724, 3.158, 1.561], [5.416, 0.617, 7.482], [8.873, 9.233, 8.351], [4.724, 3.764, 9.039], [6.114, 9.425, 2.965], [3.669, 6.007, 6.703], [8.278, 1.843, 7.664], [8.287, 3.812, 4.982], [9.194, 7.583, 1.784], [8.884, 0.691, 2.669], [7.351, 6.932, 9.804], [0.728, 4.832, 4.831], [3.128, 10.515, 2.574], [2.408, 3.076, 3.486], [2.843, 0.731, 9.6], [7.825, 9.879, 0.363], [9.905, 7.578, 6.277], [2.281, 7.987, 9.343], [2.856, 0.768, 5.606], [4.306, 6.326, 0.583], [3.672, 5.598, 3.496], [4.783, 9.485, 10.494], [4.848, 3.307, 5.876], [9.644, 3.579, 2.222], [1.138, 5.456, 7.566], [7.774, 6.933, 4.324], [0.214, 9.043, 3.893], [1.389, 9.443, 7.034], [6.885, 6.403, 7.074], [7.508, 2.655, 0.053], [6.574, 1.872, 3.706], [1.738, 7.669, 1.88]], "O": [[0.896, 2.92, 4.627], [4.402, 9.63, 3.621], [4.638, 0.056, 9.047], [10.113, 1.746, 1.668], [2.224, 4.779, 6.262], [7.253, 0.11, 3.777], [6.131, 9.329, 1.158], [9.004, 8.292, 4.696], [0.758, 4.627, 9.102], [7.955, 6.532, 2.604], [6.485, 2.03, 7.992], [2.689, 1.219, 3.836], [8.159, 3.997, 1.141], [8.681, 0.097, 7.116], [3.404, 6.939, 2.111], [5.192, 7.197, 6.964], [4.186, 1.679, 6.463], [6.542, 2.942, 5.213], [9.606, 4.633, 3.865], [0.89, 8.438, 5.497], [5.746, 3.235, 10.514], [3.966, 3.812, 4.358], [8.342, 2.475, 3.452], [0.147, 7.398, 2.807], [1.897, 4.985, 3.385], [8.782, 9.389, 1.935], [9.431, 10.198, 9.912], [1.227, 1.671, 10.02], [5.963, 9.936, 6.246], [1.653, 9.389, 2.645], [2.353, 6.901, 7.827], [6.107, 6.543, 0.487], [7.637, 1.062, 1.003], [3.334, 2.544, 9.228], [0.432, 4.31, 1.087], [4.974, 4.906, 2.193], [10.511, 8.435, 7.872], [7.192, 5.561, 8.626], [8.884, 2.366, 9.364], [3.436, 10.551, 0.755], [9.182, 2.668, 6.234], [1.266, 7.291, 0.137], [5.246, 1.736, 2.537], [10.017, 0.221, 4.149], [3.572, 4.933, 10.125], [6.283, 8.029, 4.221], [3.981, 7.891, 10.083], [2.878, 2.943, 1.614], [3.19, 9.605, 6.23], [1.176, 0.712, 6.453], [8.138, 7.825, 7.047], [9.033, 6.965, 0.059], [7.448, 5.525, 5.477], [7.325, 8.801, 9.427], [4.782, 4.498, 7.314], [2.043, 9.752, 8.804], [10.365, 5.773, 6.278], [3.743, 6.768, 4.943]], "Sn": [[4.696, 8.532, 5.441], [1.921, 3.564, 10.444]], "Zn": [[7.816, 9.745, 5.571], [6.858, 5.262, 1.71], [10.474, 5.759, 10.452]]}}, "run_times": ["melt and quench on the learned potential PET-MAD-S 1.6 (with VASP's single points, to correct its pressure), 6 runs (97 to 102 atoms): 1,795 to 9,008 s each on 16 vCPUs (AMD EPYC, Intel Xeon).", "r²SCAN+rVV10 relaxation in VASP, 6 runs (97 to 102 atoms): 881 to 4,654 s each on 16 vCPUs (AMD EPYC, Intel Xeon).", "r²SCAN response to a field in VASP, 4 runs (97 to 98 atoms): 1,165 to 3,365 s each on 16 vCPUs (AMD EPYC, Intel Xeon).", "r²SCAN+rVV10 force constants in VASP, 4 runs (97 to 98 atoms): 1,291 to 2,692 s each on 16 vCPUs (AMD EPYC).", "r²SCAN+rVV10 elastic constants in VASP, 6 runs (97 to 102 atoms): 2,093 to 2,603 s each on 16 vCPUs (AMD EPYC, Intel Xeon).", "HSE06 levels in VASP, 4 runs (97 to 98 atoms): 289 to 401 s each on 16 vCPUs (AMD EPYC).", "r²SCAN optical spectrum in VASP, 4 runs (97 to 98 atoms): 1,434 to 2,786 s each on 16 vCPUs (AMD EPYC, Intel Xeon)."]}